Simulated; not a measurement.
{"formula": "Si", "space_group": "Fd-3m", "property": "point defect", "of": {"defect": "Zn on Si's site"}, "method": {"name": "DD-RSH-CAM supercell at one k-point, with the atoms relaxed from where r²SCAN left them after a search in PBEsol, and corrected for its size, with r²SCAN's changes of energy in a larger supercell of 128 atoms", "program": "VASP 6.6.1, with our DFT code for the band gap and the permittivities, our DFT code for the step to the valence-band top, and pydefect 0.10.1 for the correction", "known_error": "This sort of defect wasn't checked systematically, but donors' levels deeper than 0.1 eV were 0.4 eV from measured ones on average, and anion vacancies' 0.2 eV; those tests had no larger supercell and no relaxation in the hybrid. This method failed a later check on impurities in Si. It missed 2 of 9 measured levels, and we allowed at most a fifth. With each missed one put at a band edge, it was off by 11% of the gap on average, and a guess of mid-gap by 25%. That leaves out 24 more, which it hadn't settled or hadn't been run for. Any check of this hybrid's levels against measurement, here or in the notes, used r²SCAN's step from the supercell's highest filled level to the valence-band top. None was repeated with the hybrid's own step, which is used here. That step is calculated in our DFT code, and is taken to be the same in VASP."}, "notes": ["Charges from 0 to −2 were calculated, in a supercell of 54 atoms whose images lie 11.5 Å apart. There, at one mean-value k-point, away from Γ, VASP relaxed nine defect structures with PBEsol, and then, with r²SCAN, the best at each charge that the defect held. A relaxation stops, often at its first step in the second functional, once it is predicted to gain under 4 meV more in the first or 8 meV in the second, and that gain is counted. One that runs out of steps may have up to 50 meV left. The size correction (after Kumagai and Oba) uses a static permittivity of 11.7.", "Each charge's spin was chosen at a k-point that splits degenerate levels, and in PBEsol unless another came close there, so a higher one may be the true one. Only the nearest neighbours are listed, so longer bonds may be left out."], "caution": "Some of these results are doubtful; see the notes after them.", "values": {"host_band_gap_eV": 1.08, "stable_charges": [0, -1, -2], "further_charges_may_be_stable": true, "transition_levels": [{"charges": "0/-1", "above_valence_band_eV": null, "below_conduction_band_eV": null}, {"charges": "-1/-2", "above_valence_band_eV": null, "below_conduction_band_eV": null}]}, "structure": {"origin_choice": 2, "cell": {"a": 5.444}, "sites": [["Si", "8a", 0.125, 0.125, 0.125]], "relaxed_in": "r²SCAN", "starting_structure": "a measured one from the Crystallography Open Database"}, "ground_state": {"method": "r²SCAN", "program": "our DFT code", "energy_above_hull_meV_per_atom": 0, "magnetic_order": "none"}, "notes_on_the_results": {"notes": ["VASP then relaxed the perfect cell and three of the defect's structures in DD-RSH-CAM, on the same lattice. The perfect cell's atoms hardly moved. The valence-band top is the perfect cell's highest level, moved by DD-RSH-CAM's own step from its k-point to the true top, and the gap of 1.1 eV is DD-RSH-CAM's by our DFT code. The step from the perfect cell's highest filled level to the valence-band top is 0.21 eV, by two DD-RSH-CAM runs in our DFT code on r²SCAN's structures: the perfect supercell at its one k-point, and the crystal's own cell on a k-mesh. Having only one k-point shifts that level, usually downwards through the exact exchange, and counting the step from it cancels that error. DD-RSH-CAM's share of exact exchange falls from 100% at short range to 8% at long range, which is the inverse of the crystal's electronic permittivity, and is half way between at 0.4 Å.", "A carrier that is widely spread in r²SCAN isn't shown to be localised in the hybrid. In so small a cell its exchange with itself and the size correction then make its level too deep, so that isn't settled. In our tests such acceptors came out 0.15 to 0.35 eV deeper than measured.", "With r²SCAN, VASP also relaxed the states that are stable or nearly so in a larger supercell, of 128 atoms whose images lie 15.4 Å apart, and corrected them likewise. That changed their energies by +0.05 eV at 0, +0.09 eV at −1 and −0.04 eV at −2. DD-RSH-CAM wasn't run in that cell, and its energies at those charges are given the same changes. A still larger cell might move a level by up to as much again, either way.", "As the Fermi level rises through the gap, the defect's charge goes from 0 to −1, then −2. (0/−1) isn't settled, and came out 0.45 eV above the valence-band top and 0.63 eV below the conduction-band bottom. (−1/−2) isn't settled, and came out 0.88 eV above the valence-band top and 0.21 eV below the conduction-band bottom. No positive state was found to be stable in the gap.", "Counting from the valence-band top, the study from r²SCAN's energies, in HSE06's gap of 1.1 eV, has (0/−1) at 0.45 eV; (−1/−2) at 0.66 eV. That puts (0/−1) 0.70 eV and (−1/−2) 0.49 eV below HSE06's conduction-band bottom.", "At a charge of −2, it has 4 Si at 2.35 Å, where Si had 4 Si at 2.36 Å. At a charge of −1, with one unpaired electron and 59% of the atoms' spin on two Si and one Zn, it has 4 Si at 2.35 to 2.42 Å, where Si had 4 Si at 2.36 Å. At a charge of 0, with two unpaired electrons and 59% of the atoms' spin on one Zn and three Si, it has 4 Si at 2.38 to 2.50 Å, where Si had 4 Si at 2.36 Å.", "The defect's own relaxation in DD-RSH-CAM gained 0.07 eV at 0, 0.06 eV at −1 and 0.03 eV at −2.", "The following capture's numbers are only for information, and aren't settled, since its level isn't. At a charge of 0 the defect can capture an electron from the conduction-band bottom, which frees 0.63 eV. The atoms then move, by 1.2 amu^½ Å in mass-weighted distance, and give 0.14 eV to phonons, so the emission peaks at 0.49 eV. By the forces that set off that motion, the phonons' mean energy is 40 meV, and so the Huang–Rhys factor is 3.5. That makes the band 0.18 eV wide at half its height in the cold, and 0.22 eV at 300 K. The two states' parabolas cross 0.41 eV up, which is the classical barrier to capture without light. Any error in DD-RSH-CAM's gap passes into these energies.", "No run was made at a positive charge, since the search stops where PBEsol shows no level of the defect's own for more holes, so such a state isn't ruled out. That near the conduction-band bottom, and at so high a charge, (−1/−2) may not lie in the gap at all, given the error of the correction for the cell's size.", "In r²SCAN another spin lay about as low at a charge of 0. The hybrid wasn't run with that spin, so such a charge may be more stable than it seems here.", "The functionals r²SCAN, HSE06 and DD-RSH-CAM agree that this defect can turn negative (an acceptor level), and that it is stable at a charge of 0, −1 and −2. A level counts here however deep it is, and needn't dope the crystal. Further charges may be stable in each. No level has a value in two of them. These results aren't independent: each hybrid starts from r²SCAN's structures and spins and tries no other charge, and r²SCAN takes HSE06's band edges.", "The remaining notes are on the crystal's structure and ground state.", "At its size, the gap in r²SCAN is typically 20 to 40% too narrow, by our tests, and can be under half the real one."]}, "run_times": {"this_property": ["Our DFT code, r²SCAN DFPT permittivity and Born charges with their ground state (2 atoms, 7×7×7 k-mesh, 12×12×12 k-mesh for the density and further k-points of its own for the field's response): 10 s on 4 vCPUs (Intel Xeon).", "Our DFT code, RPA@r²SCAN dielectric matrix at one q-point with its ground state (2 atoms, 2×2×2 k-mesh, 362 empty bands, 150 eV screening cutoff): 2 s on 4 vCPUs (Intel Xeon).", "Our DFT code, DD-RSH-CAM single point (2 atoms, 7×7×7 k-mesh): 3 s on 16 vCPUs (Intel Xeon).", "Our DFT code, DD-RSH-CAM's screened stand-in single point with band energies (2 atoms, 7×7×7 k-mesh, bands at 3 k-points): 5 s on 16 vCPUs (Intel Xeon).", "Our DFT code, r²SCAN single point (2 atoms, 6×6×6 k-mesh): 5 s on 4 vCPUs (Intel Xeon).", "Our DFT code, HSE06 single point with band energies (2 atoms, 7×7×7 k-mesh, bands at 3 k-points): 4 s on 16 vCPUs (Intel Xeon).", "Our DFT code, r²SCAN single point with band energies (2 atoms, 432 k-points, bands at 4 k-points): 5 s on 4 vCPUs (Intel Xeon).", "Our DFT code, r²SCAN DFPT Γ-point phonons, permittivity and Born charges with their ground state (2 atoms, 7×7×7 k-mesh, 12×12×12 k-mesh for the density and further k-points of its own for the field's response): 14 s on 4 vCPUs (Intel Xeon).", "pydefect, finite-size charge corrections, 13 runs: 1 to 4 s each on 4 vCPUs (AMD EPYC), summing to 35 s.", "Our DFT code, DD-RSH-CAM single point of the perfect supercell for the step to the valence-band top (54 atoms, 1 k-point): 23 s on 16 vCPUs (Intel Xeon).", "Our DFT code, DD-RSH-CAM single point with band edges for the step to the valence-band top (2 atoms, 576 k-points): 33 s on 16 vCPUs (Intel Xeon).", "Its runs, timed or not, include those on the perfect crystal, and the semilocal search for the defect's structures."]}}